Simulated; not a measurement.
{"formula": "Y5HfZn6", "space_group": "Immm", "property": "magnetic ground state among collinear orders", "method": {"name": "r²SCAN", "program": "dft", "known_error": "On metals with no moment on V to Ni or in an f shell in our tests, it told rightly whether a magnet has a net moment or is an antiferromagnet in 4 of 7, gave moments to 7 of 18 that have no magnetic order, and made weak magnets' moments several times too large. Its competing phases and elements may have used any of our builds. Put on one zero, their energies agreed within 0.13 meV per atom in nine of ten, but about one magnetic run in fifty ended in another state."}, "notes": ["The moments are spins alone, and a site's is that within a sphere whose radius is about 0.4 of its atom's shortest bond.", "A label such as Y1 counts that element's sites, in the structure's order.", "The values with spin–orbit coupling rest on a further run, with no atom moved and the spins started along c. All the others leave it out.", "The polarisation is averaged over about 0.1 eV."], "caution": "Some of these results are doubtful; see the notes after them.", "values": {"magnetic_order": "ferromagnetic", "kind_of_order_is_decided_in_this_method": false, "net_moment_μB_per_formula_unit": 0.7, "magnetisation_T": 0.031, "site_moments_μB": {"Y1": 0.08, "Y2": 0.04, "Y3": 0.04, "Hf": 0.11}, "spin_polarisation_at_fermi_level_percent": 10, "with_spin_orbit": {"net_spin_moment_μB_per_formula_unit": 0.0}, "without_it_on_the_same_k_points": {"net_spin_moment_μB_per_formula_unit": 0.1}, "list_of_orders": [{"order": "parallel spins", "energy_meV_per_magnetic_atom": 0}, {"order": "no moments", "energy_meV_per_magnetic_atom": 3.2}]}, "structure": {"cell": {"a": 4.969, "b": 6.981, "c": 14.958}, "sites": [["Y", "2a", 0, 0, 0], ["Y", "4i", 0, 0, 0.3244], ["Y", "4j", 0.5, 0, 0.162], ["Hf", "2d", 0.5, 0, 0.5], ["Zn", "4h", 0, 0.2164, 0.5], ["Zn", "8l", 0, 0.2693, 0.158]], "relaxed_in": "r²SCAN", "starting_structure": "a calculated one from the Alexandria database"}, "ground_state": {"method": "r²SCAN", "program": "dft", "energy_above_hull_meV_per_atom": 39}, "notes_on_the_results": {"notes": ["By their coarse meshes of k-points, the list's energies can be several meV off.", "The magnetic order is undecided, since no order with opposed spins was tried. The values are for parallel spins. DFT often gives a metal weak moments that the real one lacks, so this one's may not be real.", "This is the lowest state found from two collinear starts. The list's distances and energies, per magnetic atom, are from rougher runs with fewer k-points, on the structure relaxed from parallel spins. With the full k-points, and relaxed only where that promised a gain, the best other state lies 2.9 meV per magnetic atom higher. Most of the moment lies outside the spheres of the atoms that count as magnetic, so these energies aren't couplings between those atoms' spins. The atoms that count as magnetic here are 1/5 of the Y and all of the Hf.", "Its states at the Fermi level have no value with spin–orbit coupling, since the ground state and the further runs with it and without it don't all have the same net moment, which may or may not be the coupling's doing.", "The moments vanish in a run with spin–orbit coupling, so the magnetic order that is given may exist only without it."]}}